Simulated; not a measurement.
{"formula": "BaAl4O7", "space_group": "Pmn2_1", "property": "point defect", "of": {"defect": "Si on Al's site", "site": ["Al", "4b", 0.1188, 0.6794, 0.4802]}, "method": {"name": "r²SCAN supercell at one k-point, searched from several starting structures in PBEsol, relaxed in VASP, given its energies by single points in our DFT code, corrected for its size, and set against HSE06's band edges", "program": "VASP 6.6.1 for the supercells' structures, with our DFT code for their energies, our DFT code for the band edges and the permittivity, and pydefect 0.10.1 for the correction", "known_error": "Twenty donors' levels were 0.15 eV from measured ones on average, but the seven deeper than 0.1 eV were 0.4 off and the worst 1.4; formation energies were 0.5 eV off for Schottky and Frenkel pairs, nearly all in halides, and a like calculation of neutral oxygen vacancies was 0.8 eV off. All those tests but the oxygen vacancies' had VASP's energies for the supercells, and not our DFT code's. The cells weren't relaxed again in our DFT code, which would usually change the energies only slightly."}, "notes": ["The remaining notes are on the crystal's structure and ground state.", "The gap in r²SCAN is typically 20 to 30% too narrow, by our tests."], "caution": "Some of these results are doubtful; see the notes after them.", "structure": {"cell": {"a": 12.823, "b": 5.151, "c": 4.902}, "sites": [["Ba", "2a", 0, 0.1774, 0], ["Al", "4b", 0.1188, 0.6794, 0.4802], ["Al", "4b", 0.2495, 0.1781, 0.4708], ["O", "2a", 0, 0.7966, 0.3668], ["O", "4b", 0.1324, 0.735, 0.8288], ["O", "4b", 0.1365, 0.3515, 0.4076], ["O", "4b", 0.2232, 0.8641, 0.3259]], "relaxed_in": "r²SCAN", "starting_structure": "a calculated one from the Alexandria database"}, "values": {"host_band_gap_eV": 6.06, "stable_charges": [1, -1], "transition_levels": [{"charges": "+1/-1", "above_valence_band_eV": 5.71, "below_conduction_band_eV": 0.35}], "formation_energy_with_fermi_level_at_valence_band_top_eV": {"+1": -4.32, "-1": 7.11}, "formation_energy_with_fermi_level_in_mid_gap_eV": -1.29, "growth_for_these_energies": {"favours_the_defect": "most", "chemical_potentials_from_elements_at_0_K_eV": {"Si": 0.0, "Al": -1.07}, "in_equilibrium_with": ["the phases into which the crystal would decompose, in its place", "elemental Si", "solid Ba₂Al₆O₁₁ (structure by analogy)", "solid Ba₇Al₆₄O₁₀₃ from the Materials Project", "solid BaAl₂Si₂O₈ from the Materials Project"]}}, "ground_state": {"method": "r²SCAN", "program": "our DFT code", "energy_above_hull_meV_per_atom": 38, "magnetic_order": "none"}, "notes_on_the_results": {"notes": ["Charges from +1 to −1 were calculated, in a supercell of 96 atoms whose images lie 10.3 Å apart. There, at one mean-value k-point, away from Γ, VASP relaxed 13 defect structures with PBEsol, and then, with r²SCAN, the best at each charge that the defect held. A relaxation stops, often at its first step in the second functional, once it is predicted to gain under 4 meV more in the first or 8 meV in the second, and that gain is counted. One that runs out of steps may have up to 50 meV left. The size correction (after Kumagai and Oba) uses a static permittivity of 9.0 to 12.8 by axis. Of two sites it is on the one that is lowest at a charge of +1, by 0.39 eV in PBEsol. Its other charges were started only there, and on another site its levels may differ.", "Aligned by the mean electrostatic potential, HSE06's valence-band top lies 0.82 eV below r²SCAN's, and its conduction-band bottom 0.17 eV above r²SCAN's, whose gap is 5.07 eV with the supercell's settings. Unless it is said below, a deep level stays put while those edges move, so its depth changes by that edge's shift.", "The formation energies and levels are from single points in our DFT code with r²SCAN, at the same k-point, on the structures that VASP relaxed: the perfect cell's and the defect's at charges of +1, 0 and −1. The elements' energies are our DFT code's too, as the chemical potentials are. The structures, the spins and the orbitals that decide which states count are VASP's. So are r²SCAN's own gap and band edges above.", "The level (+1/−1) takes more than one electron at once (negative U), and there the charge 0 lies 0.29 eV higher by a hydrogen-like estimate.", "At a charge of +1, it has 4 O at 1.61 to 1.68 Å, where Al had 4 O at 1.73 to 1.81 Å. At a charge of −1, it has 3 O at 1.67 to 1.70 Å, where Al had 4 O at 1.73 to 1.81 Å (of which 1 O is now 3.20 Å away), and lies 0.3 Å off the site, and one O atom has moved 1.6 Å away from the defect's site.", "These energies put the crystal 38 meV per atom above its competing phases of other formulas, so it is taken as level with them, which narrows the chemical potentials' range or fixes them.", "O₂ is taken as no richer than at 1000 K and 1 bar, and all else is at 0 K. With the Fermi level less than 4.32 eV above the valence-band top its energy is below zero, so it would form until it had pushed the Fermi level back.", "Only the nearest neighbours are listed, so longer bonds may be left out. HSE06 often makes so wide a gap too narrow, by a few tenths of an eV or, in the widest, by over 2 eV, so levels may lie further from one edge or both than is given, and one just inside the true gap may be missed. The edges' error also passes into the formation energies of charged states, and of those with a shallow or localised carrier.", "The remaining notes are on the crystal's structure and ground state.", "Another structure of this formula, one built by analogy with a form of SrAl₄O₇, in space group C2/c, lies 21 meV per atom below the crystal."]}, "run_times": {"this_property": ["Our DFT code, r²SCAN single point (24 atoms, 32 k-points): 23 s on 4 vCPUs (AMD EPYC).", "Our DFT code, HSE06 single point (24 atoms, 18 k-points): 61 s on 16 vCPUs (AMD EPYC).", "Our DFT code, r²SCAN single point with band energies (24 atoms, 64 k-points, bands at 4 k-points): 34 s on 4 vCPUs (AMD EPYC).", "Our DFT code, r²SCAN DFPT Γ-point phonons, permittivity and Born charges with their ground state (24 atoms, 32 k-points, further k-points of its own for the field's response): 64 s on 16 vCPUs (AMD EPYC).", "pydefect, finite-size charge corrections, 12 runs: 2 to 3 s each on 4 vCPUs, summing to 32 s.", "Our DFT code, r²SCAN single point, 4 runs (96 atoms, 1 k-point): from 31 s (charged cell) to 48 s (spin-polarised) on 4 vCPUs (Intel Xeon), summing to 2.6 min.", "Its runs, timed or not, include those on the perfect crystal, and any on an element, but not those behind its hull of competing phases."]}}